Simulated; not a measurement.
{"formula": "BaSe2", "space_group": "Cm", "property": "orbital make-up of the electronic states", "method": {"name": "r²SCAN+rVV10, with Löwdin's projections of the states", "program": "our DFT code", "known_error": "In our tests on 61 crystals, our DFT code and VASP agreed within 0.05 eV on a centre and 1 point on a share nine times in ten, but another choice of orbitals often changes a share by 10 to 60% of itself, and typically moves a centre by 0.1 eV, or by 0.3 for an early metal's d and 0.7 for a metal's p."}, "notes": ["Our DFT code projects the states on free atoms' orbitals, made orthogonal by Löwdin's method, and our own script averages over energy, so counts and shares are approximate.", "A shell's centre is the mean energy of the middle 80% of its filled states, over all its element's atoms, and its marks are the means around their 10% and 90% points. Its count includes its share of the bonds, so a formally empty shell has one too.", "Energies are from the valence-band top, and states are counted down to −17 eV. A shell may have gaps between its marks, so its centre is a mean and needn't be a level. Weight in a distant band can pull a mark far out, and the centre too.", "The shares of the highest filled and the lowest empty state are means over any states that are degenerate with them. Those within 0.3 eV can differ, since a flatter band nearby can outweigh that state.", "The rest of the states lies in shells that aren't named, such as most elements' outer s, or in no orbital, as between the atoms. Most metals' empty p shells aren't projected on, so their neighbours' counts and shares take in part of that weight.", "The empty d shell of Ba is projected on for the shares, and not for the counts.", "The d shell of Ba is wide enough to take in part of the neighbours' states, so its weight in the filled states can be too high.", "These states are calculated without spin–orbit coupling, which would split Ba 5p and Se 4p.", "The remaining notes are on the crystal's structure and ground state.", "The gap in r²SCAN+rVV10 is typically 20 to 30% too narrow, by our tests."], "structure": {"cell": {"a": 10.254, "b": 4.989, "c": 8.947, "beta": 110.71}, "sites": [["Ba", "2a", 0, 0, 0], ["Ba", "2a", 0.3301, 0, 0.4457], ["Se", "2a", -0.0054, 0, 0.3878], ["Se", "2a", 0.3116, 0, 0.7959], ["Se", "2a", 0.5499, 0, 0.805], ["Se", "2a", 0.7694, 0, 0.1655]], "relaxed_in": "r²SCAN+rVV10", "starting_structure": "a calculated one from the Alexandria database"}, "values": {"filled_shells": {"Ba 5p": {"electrons_per_atom": 6.0, "centre_eV": -12.8, "lower_mark_eV": -13.6, "upper_mark_eV": -12.0}, "Se 4p": {"electrons_per_atom": 4.8, "centre_eV": -2.27, "lower_mark_eV": -4.9, "upper_mark_eV": -0.6}}, "shares_within_0.3_eV_of_the_valence_band_top_percent": {"Se 4p": 87, "Ba 5d": 11, "the rest": 2}, "shares_within_0.3_eV_of_the_conduction_band_bottom_percent": {"Se 4p": 75, "Ba 5d": 11, "the rest": 14}, "shares_of_the_highest_filled_state_percent": {"Se 4p": 87, "Ba 5d": 12, "the rest": 1}, "shares_of_the_lowest_empty_state_percent": {"Se 4p": 78, "Ba 5d": 9, "the rest": 13}}, "ground_state": {"method": "r²SCAN+rVV10", "program": "our DFT code", "energy_above_hull_meV_per_atom": 145, "magnetic_order": "none"}, "notes_on_the_results": {"notes": ["The highest energy at which Ba 5p holds most of the states is −12.04 eV, and the next band begins 0.55 eV above that.", "The remaining notes are on the crystal's structure and ground state.", "Another structure of this formula, a measured one (COD 7221479) in space group C2/c, lies 135 meV per atom below the crystal."]}, "run_times": {"this_property": ["Our DFT code, r²SCAN+rVV10 single point with density of states, 2 runs (6 atoms, 108 k-points, 1,183-point k-mesh for the density of states): 45 to 61 s each on 16 vCPUs (Intel Xeon).", "Of these, the runs added for the analysis of the shells (methods run: r²SCAN+rVV10) used 12 vCPU-minutes.", "Of these, the runs added for the analysis of the band edges (methods run: r²SCAN+rVV10) used 16 vCPU-minutes.", "A calculation may also rest on runs that weren't added for it."]}}